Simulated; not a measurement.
{"material": "amorphous Nb₀.₈Hf₀.₂O₂.₄ on InAs", "family": "amorphous insulators on silicon, germanium and other cubic channels", "design": {"channel": "InAs", "host": "Nb", "guest": "Hf", "share": 0.2, "nitrogen": 0}, "what": "one periodic stack of amorphous Nb₀.₈Hf₀.₂O₂.₄ and InAs(001), with two interfaces", "formula": "Hf9In48Nb36As40O120", "method": "A stack is periodic, with two abrupt interfaces on InAs(001), and has no native oxide, interlayer, hydrogen or fixed charge. Both of the channel's faces end in In. The insulator has just enough extra anions to take the electrons of the faces' cut bonds. The insulator was melted and quenched between the faces by the learned potential PET-MAD, with every mass set to 25 u, under restraints that keep the channel whole, its back bonds free of anions, the anions apart and the film unpolarised. Then r²SCAN relaxed it for up to about eight steps at one k-point, with the channel's inner planes held, and lined up the two sides by the potentials at their atoms. The insulator's edges are medians over 6 cells of the glass alone, which PET-MAD quenched and r²SCAN relaxed. They are from PBE0 with 1/ε∞ of exact exchange, in one snapshot of PET-MAD's zero-point and 300 K vibrations. The channel's edges are HSE06's at r²SCAN's lattice, with the valence edge raised as spin–orbit coupling raises r²SCAN's. The code is our DFT code, but for the channel's lattice and spin–orbit shift and the glass's ε∞, which are VASP's.", "check_against_measurements": {"summary": "This method failed its check, against internal photoemission from one group on 12 channels and photoemission from seven groups on silicon. Between channels, a change in the insulator's conduction edge over the channel's valence edge was 0.68 eV off (root mean square), where 0.5 was allowed and predicting no change gives 0.70. A change of insulator was 0.69 eV off for electrons, against 0.64, and 0.87 for holes, against 0.92. Without silica, both were about twice as far off as predicting no change. Against internal photoemission, the conduction edges of insulators other than silica lay 0.5 eV too low on silicon, on average, and 0.5 eV too high on germanium. Barriers for holes were 0.7 eV too high on average, and Al₂O₃'s and HfO₂'s on silicon 0.9 to 2.3 eV too high. Nine of the alloy channels weren't compared, SiGe among them. The channel's gap, which the barrier for electrons subtracts, is unchecked, as are the density, the permittivity and the bonds.", "properties": {}}, "caveats": ["The potential feels no long-range field, and it sets where the ions near the interface end up, and so the interface's dipole. Melting eight pairs again in r²SCAN moved their mean barriers by up to 0.7 eV, and the standard errors leave that out.", "A stack has a gap if r²SCAN gives it over 0.3 eV at its one k-point. The others are averaged in, and the mean is unsound if they are the majority.", "By our own rule, a cell is partly crystallised if its cations' strongest Bragg peak is over half a perfect crystal's. Glassy ones have 0.15 to 0.4 of it, and some lie between.", "The hybrid's gaps of these glasses can miss those of real films by about 2 eV either way. Silica's is 9.9 eV against a measured 8.9 (Afanas'ev and Stesmans, 2000)."], "this_stack": {"electron_barrier_ev": 1.957, "hole_barrier_ev": 2.948, "r2scan_gap_at_one_k_point_ev": 1.144}, "mean_of_all_stacks": {"electron_barrier_ev": 2.033, "hole_barrier_ev": 2.87, "percent_with_a_gap": 100.0}, "partly_crystallised": false, "strongest_bragg_peak_of_the_cations": 0.218, "mean_atom_of_the_channel_faces": {"bonds_to_insulator_anions": 2.812, "bonds_to_insulator_cations": 0.188, "bonds_along_the_face": 0.0, "share_with_under_four_bonds": 0.0}, "largest_force_left_ev_angstrom": 0.172, "quench_ps": 14.1, "structure_from_learned_potential": {"lattice_angstrom": [[12.219, 0.0, 0.0], [0.0, 12.219, 0.0], [0.0, 0.0, 39.52]], "sites_fractional": [["In", 0.9812, 0.0016, 0.3782], ["In", 0.2879, 0.2738, 0.3932], ["In", 0.9641, 0.4762, 0.3882], ["In", 0.2778, 0.7961, 0.3965], ["In", 0.5267, 0.0155, 0.3756], ["In", 0.7272, 0.2528, 0.3994], ["In", 0.5071, 0.5212, 0.38], ["In", 0.7584, 0.7738, 0.388], ["As", 0.1269, 0.3715, 0.3553], ["As", 0.3761, 0.1362, 0.3471], ["As", 0.1303, 0.8755, 0.3506], ["As", 0.3609, 0.6412, 0.3496], ["As", 0.6346, 0.3781, 0.3494], ["As", 0.8643, 0.1475, 0.3472], ["As", 0.639, 0.8729, 0.3404], ["As", 0.8752, 0.6305, 0.3499], ["In", 0.0047, 0.2511, 0.3101], ["In", 0.2508, 0.0026, 0.3097], ["In", 0.005, 0.7501, 0.3099], ["In", 0.2469, 0.501, 0.3117], ["In", 0.5067, 0.2587, 0.3091], ["In", 0.7612, 0.0112, 0.3075], ["In", 0.4971, 0.7487, 0.3089], ["In", 0.7545, 0.5033, 0.3093], ["As", 0.125, 0.125, 0.2705], ["As", 0.375, 0.375, 0.2705], ["As", 0.125, 0.625, 0.2705], ["As", 0.375, 0.875, 0.2705], ["As", 0.625, 0.125, 0.2705], ["As", 0.875, 0.375, 0.2705], ["As", 0.625, 0.625, 0.2705], ["As", 0.875, 0.875, 0.2705], ["In", 0.0, 0.0, 0.2319], ["In", 0.25, 0.25, 0.2319], ["In", 0.0, 0.5, 0.2319], ["In", 0.25, 0.75, 0.2319], ["In", 0.5, 0.0, 0.2319], ["In", 0.75, 0.25, 0.2319], ["In", 0.5, 0.5, 0.2319], ["In", 0.75, 0.75, 0.2319], ["As", 0.125, 0.375, 0.1932], ["As", 0.375, 0.125, 0.1932], ["As", 0.125, 0.875, 0.1932], ["As", 0.375, 0.625, 0.1932], ["As", 0.625, 0.375, 0.1932], ["As", 0.875, 0.125, 0.1932], ["As", 0.625, 0.875, 0.1932], ["As", 0.875, 0.625, 0.1932], ["In", 0.0, 0.25, 0.1546], ["In", 0.25, 0.0, 0.1546], ["In", 0.0, 0.75, 0.1546], ["In", 0.25, 0.5, 0.1546], ["In", 0.5, 0.25, 0.1546], ["In", 0.75, 0.0, 0.1546], ["In", 0.5, 0.75, 0.1546], ["In", 0.75, 0.5, 0.1546], ["As", 0.125, 0.125, 0.1159], ["As", 0.375, 0.375, 0.1159], ["As", 0.125, 0.625, 0.1159], ["As", 0.375, 0.875, 0.1159], ["As", 0.625, 0.125, 0.1159], ["As", 0.875, 0.375, 0.1159], ["As", 0.625, 0.625, 0.1159], ["As", 0.875, 0.875, 0.1159], ["In", 0.003, 0.9951, 0.0777], ["In", 0.2363, 0.2627, 0.0782], ["In", 0.9989, 0.5017, 0.0768], ["In", 0.2393, 0.7645, 0.0764], ["In", 0.487, 0.0115, 0.0779], ["In", 0.7421, 0.2618, 0.0787], ["In", 0.4975, 0.5026, 0.0782], ["In", 0.7526, 0.7519, 0.0773], ["As", 0.0925, 0.3559, 0.039], ["As", 0.3626, 0.1453, 0.0375], ["As", 0.1252, 0.8959, 0.0317], ["As", 0.3497, 0.6139, 0.0429], ["As", 0.639, 0.4002, 0.0374], ["As", 0.8589, 0.1178, 0.0465], ["As", 0.6134, 0.878, 0.0441], ["As", 0.8912, 0.6423, 0.0363], ["In", 0.9368, 0.2075, 0.9934], ["In", 0.2168, 0.0675, 0.9929], ["In", 0.0431, 0.7319, 0.9929], ["In", 0.2245, 0.4799, 0.0051], ["In", 0.4892, 0.2888, 0.0066], ["In", 0.7208, 0.0201, 0.0057], ["In", 0.4989, 0.7252, 0.0143], ["In", 0.7536, 0.5413, 0.9968], ["O", 0.5107, 0.5967, 0.7593], ["O", 0.8284, 0.0907, 0.968], ["O", 0.1334, 0.3924, 0.5668], ["Nb", 0.8965, 0.4169, 0.4628], ["O", 0.1773, 0.2727, 0.4913], ["Nb", 0.4133, 0.7815, 0.5021], ["O", 0.652, 0.3057, 0.8367], ["O", 0.1978, 0.8887, 0.4354], ["O", 0.23, 0.7427, 0.9728], ["Nb", 0.3741, 0.4159, 0.9407], ["Nb", 0.1997, 0.4551, 0.7394], ["O", 0.3415, 0.437, 0.7675], ["O", 0.4649, 0.2713, 0.759], ["Hf", 0.9077, 0.7979, 0.9062], ["O", 0.0552, 0.1608, 0.6148], ["Nb", 0.6446, 0.8291, 0.8647], ["O", 0.2182, 0.1803, 0.8204], ["O", 0.11, 0.5731, 0.9759], ["O", 0.0365, 0.2156, 0.5402], ["O", 0.4674, 0.0767, 0.4236], ["O", 0.4749, 0.898, 0.4709], ["O", 0.2834, 0.336, 0.9088], ["O", 0.5947, 0.2694, 0.4371], ["O", 0.3084, 0.429, 0.8486], ["O", 0.0924, 0.1783, 0.6866], ["O", 0.1541, 0.5853, 0.8216], ["O", 0.2496, 0.2038, 0.5995], ["O", 0.09, 0.9896, 0.5688], ["O", 0.6484, 0.0453, 0.4693], ["Nb", 0.1625, 0.2212, 0.6429], ["Nb", 0.8275, 0.6679, 0.8357], ["O", 0.3408, 0.2608, 0.445], ["O", 0.6519, 0.8746, 0.4264], ["O", 0.759, 0.3471, 0.8994], ["O", 0.9348, 0.5646, 0.8187], ["Nb", 0.4207, 0.5164, 0.8629], ["Nb", 0.0163, 0.2788, 0.8061], ["O", 0.874, 0.8059, 0.8166], ["O", 0.2334, 0.7533, 0.9091], ["O", 0.4161, 0.2732, 0.822], ["O", 0.0873, 0.3759, 0.8411], ["O", 0.57, 0.4862, 0.4329], ["O", 0.5787, 0.6732, 0.4042], ["Nb", 0.5563, 0.2638, 0.8024], ["O", 0.3799, 0.6302, 0.5079], ["O", 0.4749, 0.4575, 0.9044], ["Nb", 0.1056, 0.2323, 0.7306], ["O", 0.812, 0.5267, 0.9478], ["O", 0.1424, 0.207, 0.8881], ["O", 0.0873, 0.1689, 0.9711], ["O", 0.761, 0.9184, 0.8934], ["O", 0.6726, 0.0813, 0.3975], ["O", 0.2662, 0.4793, 0.6964], ["O", 0.607, 0.3971, 0.7764], ["Nb", 0.4886, 0.4457, 0.7504], ["O", 0.4066, 0.4336, 0.9882], ["O", 0.7801, 0.7234, 0.878], ["Hf", 0.3284, 0.7977, 0.8604], ["O", 0.5923, 0.7715, 0.9071], ["Nb", 0.5121, 0.7884, 0.4287], ["Nb", 0.6545, 0.7816, 0.9505], ["O", 0.0245, 0.7224, 0.9377], ["O", 0.8685, 0.9985, 0.4684], ["O", 0.9879, 0.2147, 0.7611], ["O", 0.1551, 0.337, 0.778], ["Nb", 0.4721, 0.3488, 0.4461], ["O", 0.5846, 0.1138, 0.7978], ["O", 0.2993, 0.5508, 0.9398], ["O", 0.6062, 0.1425, 0.9893], ["O", 0.3334, 0.3164, 0.5403], ["Nb", 0.1501, 0.2673, 0.9349], ["O", 0.2681, 0.8479, 0.5056], ["Nb", 0.8278, 0.0353, 0.9226], ["Hf", 0.0584, 0.0668, 0.8688], ["O", 0.1779, 0.7853, 0.8399], ["O", 0.9645, 0.4348, 0.5093], ["O", 0.2905, 0.9514, 0.9598], ["O", 0.4753, 0.0468, 0.934], ["O", 0.3754, 0.7313, 0.4415], ["O", 0.1024, 0.9805, 0.8221], ["Nb", 0.3536, 0.3694, 0.6745], ["O", 0.637, 0.6676, 0.986], ["O", 0.4974, 0.7833, 0.8499], ["O", 0.2616, 0.288, 0.7274], ["O", 0.4782, 0.4067, 0.7031], ["O", 0.1743, 0.3674, 0.6363], ["O", 0.1801, 0.5987, 0.7521], ["Nb", 0.8679, 0.405, 0.9266], ["O", 0.8513, 0.9152, 0.4036], ["O", 0.8313, 0.1472, 0.4295], ["Nb", 0.7525, 0.0045, 0.4334], ["O", 0.6725, 0.926, 0.9627], ["O", 0.6897, 0.1292, 0.9155], ["O", 0.4684, 0.7813, 0.9645], ["Nb", 0.2058, 0.9538, 0.4765], ["Nb", 0.0245, 0.8304, 0.8302], ["O", 0.8835, 0.3455, 0.8128], ["Hf", 0.5178, 0.6985, 0.8018], ["Nb", 0.3301, 0.8151, 0.9458], ["Hf", 0.2022, 0.7092, 0.7896], ["O", 0.2393, 0.8784, 0.7727], ["O", 0.2515, 0.1154, 0.537], ["O", 0.0731, 0.3862, 0.7212], ["O", 0.0557, 0.7791, 0.7869], ["Hf", 0.7833, 0.3984, 0.8502], ["O", 0.4426, 0.4172, 0.4888], ["O", 0.3565, 0.7163, 0.8083], ["O", 0.8552, 0.3232, 0.9669], ["O", 0.2317, 0.355, 0.9662], ["O", 0.1985, 0.4754, 0.5079], ["O", 0.0792, 0.0336, 0.4863], ["O", 0.5927, 0.9679, 0.8479], ["Hf", 0.2755, 0.2694, 0.8587], ["O", 0.2692, 0.1439, 0.9436], ["O", 0.1893, 0.1165, 0.7585], ["O", 0.407, 0.3992, 0.4034], ["O", 0.7316, 0.5424, 0.8385], ["O", 0.9831, 0.9153, 0.8726], ["O", 0.5134, 0.5546, 0.8282], ["O", 0.7958, 0.7469, 0.9434], ["O", 0.4765, 0.8154, 0.5389], ["O", 0.3111, 0.2253, 0.6662], ["Nb", 0.233, 0.008, 0.7935], ["O", 0.5213, 0.8691, 0.7846], ["Hf", 0.2794, 0.371, 0.5898], ["O", 0.5771, 0.6982, 0.4725], ["Nb", 0.0862, 0.3568, 0.5231], ["O", 0.4671, 0.1854, 0.4944], ["Nb", 0.9656, 0.1145, 0.4585], ["O", 0.3585, 0.6416, 0.876], ["O", 0.3843, 0.4085, 0.6312], ["Nb", 0.1589, 0.6321, 0.9313], ["O", 0.3478, 0.9475, 0.8308], ["O", 0.373, 0.1519, 0.8792], ["O", 0.0289, 0.3548, 0.9303], ["O", 0.8418, 0.3779, 0.4168], ["O", 0.1159, 0.5511, 0.8946], ["O", 0.9955, 0.5017, 0.4415], ["O", 0.9316, 0.1156, 0.8998], ["O", 0.4377, 0.8712, 0.3947], ["O", 0.951, 0.2666, 0.4707], ["O", 0.915, 0.4665, 0.8797], ["Nb", 0.3096, 0.2071, 0.5053], ["Nb", 0.3411, 0.4884, 0.5202], ["O", 0.9904, 0.1621, 0.8327], ["O", 0.4907, 0.2858, 0.9483], ["O", 0.7627, 0.4932, 0.4759], ["O", 0.922, 0.9245, 0.938], ["Hf", 0.3108, 0.2429, 0.7765], ["Nb", 0.4969, 0.0583, 0.4669], ["O", 0.7752, 0.659, 0.4283], ["Nb", 0.1222, 0.125, 0.5699], ["Nb", 0.6659, 0.592, 0.4515], ["Nb", 0.4924, 0.987, 0.8102], ["O", 0.3153, 0.0587, 0.4755], ["O", 0.9797, 0.7047, 0.8629], ["O", 0.3788, 0.8912, 0.9017], ["O", 0.6747, 0.7437, 0.8232], ["Nb", 0.5721, 0.1529, 0.9431], ["O", 0.3444, 0.504, 0.567], ["O", 0.1948, 0.9994, 0.8902], ["O", 0.3773, 0.0801, 0.7846], ["Nb", 0.3249, 0.048, 0.9098], ["Nb", 0.0506, 0.5239, 0.8491], ["O", 0.0449, 0.0921, 0.4201]]}, "structure_after_r2scan": {"lattice_angstrom": [[12.219, 0.0, 0.0], [0.0, 12.219, 0.0], [0.0, 0.0, 39.52]], "sites_fractional": [["In", 0.9777, 0.9991, 0.3778], ["In", 0.2833, 0.2693, 0.3938], ["In", 0.96, 0.4695, 0.389], ["In", 0.2718, 0.7914, 0.398], ["In", 0.5235, 0.0074, 0.374], ["In", 0.7297, 0.246, 0.3976], ["In", 0.5033, 0.513, 0.3816], ["In", 0.7519, 0.764, 0.3875], ["As", 0.1248, 0.3693, 0.3558], ["As", 0.3726, 0.1342, 0.3472], ["As", 0.1288, 0.8731, 0.3513], ["As", 0.3572, 0.6353, 0.3511], ["As", 0.6329, 0.3757, 0.3496], ["As", 0.8636, 0.1451, 0.346], ["As", 0.6369, 0.8658, 0.3395], ["As", 0.8749, 0.6247, 0.3504], ["In", 0.0044, 0.2507, 0.3101], ["In", 0.2488, 0.0005, 0.31], ["In", 0.003, 0.7481, 0.3105], ["In", 0.2455, 0.4987, 0.312], ["In", 0.5046, 0.2566, 0.3096], ["In", 0.7578, 0.0077, 0.3077], ["In", 0.4921, 0.7434, 0.3094], ["In", 0.7523, 0.5011, 0.3096], ["As", 0.125, 0.125, 0.2705], ["As", 0.375, 0.375, 0.2705], ["As", 0.125, 0.625, 0.2705], ["As", 0.375, 0.875, 0.2705], ["As", 0.625, 0.125, 0.2705], ["As", 0.875, 0.375, 0.2705], ["As", 0.625, 0.625, 0.2705], ["As", 0.875, 0.875, 0.2705], ["In", 0.0, 0.0, 0.2319], ["In", 0.25, 0.25, 0.2319], ["In", 0.0, 0.5, 0.2319], ["In", 0.25, 0.75, 0.2319], ["In", 0.5, 0.0, 0.2319], ["In", 0.75, 0.25, 0.2319], ["In", 0.5, 0.5, 0.2319], ["In", 0.75, 0.75, 0.2319], ["As", 0.125, 0.375, 0.1932], ["As", 0.375, 0.125, 0.1932], ["As", 0.125, 0.875, 0.1932], ["As", 0.375, 0.625, 0.1932], ["As", 0.625, 0.375, 0.1932], ["As", 0.875, 0.125, 0.1932], ["As", 0.625, 0.875, 0.1932], ["As", 0.875, 0.625, 0.1932], ["In", 0.0, 0.25, 0.1546], ["In", 0.25, 0.0, 0.1546], ["In", 0.0, 0.75, 0.1546], ["In", 0.25, 0.5, 0.1546], ["In", 0.5, 0.25, 0.1546], ["In", 0.75, 0.0, 0.1546], ["In", 0.5, 0.75, 0.1546], ["In", 0.75, 0.5, 0.1546], ["As", 0.125, 0.125, 0.1159], ["As", 0.375, 0.375, 0.1159], ["As", 0.125, 0.625, 0.1159], ["As", 0.375, 0.875, 0.1159], ["As", 0.625, 0.125, 0.1159], ["As", 0.875, 0.375, 0.1159], ["As", 0.625, 0.625, 0.1159], ["As", 0.875, 0.875, 0.1159], ["In", 0.0072, 0.9911, 0.0768], ["In", 0.2421, 0.2551, 0.077], ["In", 0.0048, 0.4944, 0.0757], ["In", 0.2457, 0.7568, 0.0755], ["In", 0.4916, 0.0058, 0.0773], ["In", 0.7466, 0.2575, 0.0779], ["In", 0.5012, 0.4982, 0.0773], ["In", 0.7588, 0.7454, 0.0769], ["As", 0.0921, 0.3415, 0.038], ["As", 0.3661, 0.1319, 0.0361], ["As", 0.1274, 0.8827, 0.0303], ["As", 0.351, 0.6024, 0.0407], ["As", 0.6434, 0.393, 0.0354], ["As", 0.8571, 0.1074, 0.0457], ["As", 0.6134, 0.8641, 0.0434], ["As", 0.8972, 0.6344, 0.034], ["In", 0.939, 0.181, 0.9909], ["In", 0.2225, 0.0461, 0.9912], ["In", 0.0546, 0.7123, 0.9897], ["In", 0.232, 0.455, 0.0034], ["In", 0.4983, 0.2704, 0.0059], ["In", 0.7241, 0.9959, 0.0044], ["In", 0.5031, 0.7111, 0.0122], ["In", 0.7626, 0.5303, 0.9937], ["O", 0.5238, 0.5567, 0.7567], ["O", 0.8395, 0.0529, 0.9677], ["O", 0.1378, 0.3854, 0.5691], ["Nb", 0.893, 0.4097, 0.4637], ["O", 0.1631, 0.2677, 0.4884], ["Nb", 0.4189, 0.7751, 0.5028], ["O", 0.668, 0.2633, 0.8309], ["O", 0.1951, 0.8811, 0.4383], ["O", 0.231, 0.719, 0.97], ["Nb", 0.376, 0.3847, 0.9387], ["Nb", 0.2151, 0.4176, 0.7359], ["O", 0.3564, 0.3968, 0.7632], ["O", 0.4787, 0.228, 0.7556], ["Hf", 0.9125, 0.7614, 0.9039], ["O", 0.0798, 0.1043, 0.6119], ["Nb", 0.6579, 0.7975, 0.8618], ["O", 0.2168, 0.1518, 0.8163], ["O", 0.1185, 0.547, 0.9734], ["O", 0.0444, 0.2063, 0.5408], ["O", 0.4692, 0.0767, 0.4215], ["O", 0.4717, 0.8913, 0.4693], ["O", 0.2848, 0.3076, 0.9054], ["O", 0.6008, 0.264, 0.4363], ["O", 0.3253, 0.3999, 0.8455], ["O", 0.1076, 0.1385, 0.683], ["O", 0.1655, 0.5459, 0.8192], ["O", 0.2608, 0.1767, 0.593], ["O", 0.0894, 0.9653, 0.5561], ["O", 0.6448, 0.0382, 0.4671], ["Nb", 0.1828, 0.1753, 0.6396], ["Nb", 0.838, 0.6289, 0.8329], ["O", 0.3281, 0.2604, 0.4464], ["O", 0.6477, 0.8673, 0.4242], ["O", 0.7614, 0.3199, 0.8938], ["O", 0.9509, 0.5306, 0.8161], ["Nb", 0.4343, 0.4874, 0.8616], ["Nb", 0.0406, 0.2347, 0.8037], ["O", 0.8826, 0.7638, 0.813], ["O", 0.2417, 0.7232, 0.9066], ["O", 0.422, 0.2354, 0.8185], ["O", 0.1119, 0.336, 0.8395], ["O", 0.5681, 0.4772, 0.4339], ["O", 0.5776, 0.6641, 0.4047], ["Nb", 0.563, 0.2189, 0.7995], ["O", 0.3796, 0.6253, 0.5113], ["O", 0.4809, 0.4266, 0.9033], ["Nb", 0.1193, 0.195, 0.7266], ["O", 0.8181, 0.4939, 0.9454], ["O", 0.1453, 0.1717, 0.8861], ["O", 0.0897, 0.1447, 0.9686], ["O", 0.7671, 0.8812, 0.8917], ["O", 0.6709, 0.0748, 0.3955], ["O", 0.2823, 0.4402, 0.6933], ["O", 0.6171, 0.3564, 0.7734], ["Nb", 0.5036, 0.4061, 0.747], ["O", 0.4038, 0.4077, 0.9865], ["O", 0.7868, 0.6855, 0.875], ["Hf", 0.3342, 0.7686, 0.8591], ["O", 0.593, 0.7428, 0.9025], ["Nb", 0.5071, 0.781, 0.4283], ["Nb", 0.6569, 0.7567, 0.9464], ["O", 0.0305, 0.6904, 0.9345], ["O", 0.8655, 0.9903, 0.4658], ["O", 0.0059, 0.1755, 0.7586], ["O", 0.1724, 0.2986, 0.7731], ["Nb", 0.4768, 0.3355, 0.4476], ["O", 0.5848, 0.0693, 0.7965], ["O", 0.3079, 0.524, 0.9365], ["O", 0.6098, 0.1172, 0.9874], ["O", 0.3221, 0.2982, 0.5359], ["Nb", 0.1516, 0.2398, 0.932], ["O", 0.2765, 0.845, 0.5061], ["Nb", 0.8315, 0.999, 0.9225], ["Hf", 0.061, 0.0287, 0.8678], ["O", 0.1859, 0.7454, 0.8377], ["O", 0.968, 0.4233, 0.5099], ["O", 0.2933, 0.9267, 0.9577], ["O", 0.4771, 0.0256, 0.9307], ["O", 0.3711, 0.7192, 0.4393], ["O", 0.1116, 0.941, 0.8203], ["Nb", 0.3667, 0.3237, 0.673], ["O", 0.6391, 0.6494, 0.9834], ["O", 0.501, 0.7757, 0.843], ["O", 0.2771, 0.2485, 0.7218], ["O", 0.4928, 0.3612, 0.6997], ["O", 0.1831, 0.3223, 0.6361], ["O", 0.1934, 0.56, 0.7491], ["Nb", 0.8686, 0.3722, 0.923], ["O", 0.8477, 0.9072, 0.4011], ["O", 0.8312, 0.137, 0.4266], ["Nb", 0.7499, 0.9962, 0.4312], ["O", 0.6824, 0.8993, 0.959], ["O", 0.6971, 0.0981, 0.9156], ["O", 0.4736, 0.7613, 0.9616], ["Nb", 0.2054, 0.9506, 0.4785], ["Nb", 0.0338, 0.7911, 0.828], ["O", 0.9118, 0.3097, 0.8103], ["Hf", 0.5266, 0.6626, 0.7982], ["Nb", 0.3338, 0.7914, 0.9434], ["Hf", 0.2117, 0.6696, 0.7874], ["O", 0.2479, 0.8399, 0.7693], ["O", 0.2453, 0.0945, 0.5273], ["O", 0.0885, 0.3474, 0.717], ["O", 0.0654, 0.742, 0.7846], ["Hf", 0.7968, 0.3593, 0.8447], ["O", 0.449, 0.414, 0.4891], ["O", 0.3659, 0.6771, 0.8048], ["O", 0.8511, 0.2815, 0.9602], ["O", 0.2313, 0.3322, 0.9627], ["O", 0.2029, 0.4669, 0.5093], ["O", 0.074, 0.0272, 0.4842], ["O", 0.6216, 0.9355, 0.8431], ["Hf", 0.2736, 0.244, 0.855], ["O", 0.2728, 0.1187, 0.9419], ["O", 0.2044, 0.0785, 0.7543], ["O", 0.4117, 0.382, 0.4043], ["O", 0.7455, 0.502, 0.831], ["O", 0.9844, 0.8778, 0.8692], ["O", 0.5298, 0.5271, 0.8277], ["O", 0.796, 0.7114, 0.94], ["O", 0.4845, 0.8155, 0.5385], ["O", 0.3286, 0.1766, 0.661], ["Nb", 0.2396, 0.968, 0.7905], ["O", 0.5286, 0.8324, 0.7796], ["Hf", 0.2835, 0.3427, 0.5881], ["O", 0.5697, 0.6928, 0.4726], ["Nb", 0.091, 0.3507, 0.5248], ["O", 0.4644, 0.1897, 0.488], ["Nb", 0.962, 0.1086, 0.4571], ["O", 0.3795, 0.6178, 0.8739], ["O", 0.392, 0.3671, 0.6299], ["Nb", 0.1668, 0.6014, 0.9291], ["O", 0.3468, 0.9123, 0.8284], ["O", 0.3681, 0.1199, 0.875], ["O", 0.029, 0.3249, 0.9268], ["O", 0.8396, 0.3729, 0.4169], ["O", 0.1256, 0.5196, 0.8918], ["O", 0.9932, 0.4927, 0.442], ["O", 0.9344, 0.077, 0.8984], ["O", 0.4329, 0.866, 0.3948], ["O", 0.9348, 0.2572, 0.4706], ["O", 0.9247, 0.4299, 0.8749], ["Nb", 0.3, 0.2025, 0.4978], ["Nb", 0.3472, 0.48, 0.5206], ["O", 0.0001, 0.1204, 0.8301], ["O", 0.4955, 0.2621, 0.9476], ["O", 0.7595, 0.4875, 0.4763], ["O", 0.9276, 0.8869, 0.9361], ["Hf", 0.3243, 0.2003, 0.7725], ["Nb", 0.4943, 0.0525, 0.4645], ["O", 0.7711, 0.6528, 0.4292], ["Nb", 0.1284, 0.097, 0.5641], ["Nb", 0.6623, 0.5857, 0.4523], ["Nb", 0.4996, 0.9364, 0.8102], ["O", 0.3152, 0.0538, 0.4697], ["O", 0.9873, 0.6675, 0.8606], ["O", 0.3838, 0.8658, 0.8995], ["O", 0.6807, 0.7065, 0.821], ["Nb", 0.5764, 0.1281, 0.9415], ["O", 0.3589, 0.4755, 0.5671], ["O", 0.1964, 0.9618, 0.8893], ["O", 0.3841, 0.0382, 0.7835], ["Nb", 0.3251, 0.0219, 0.9077], ["Nb", 0.0627, 0.4844, 0.8472], ["O", 0.043, 0.0919, 0.4186]]}, "definitions": "The barrier for holes is the channel's valence edge less the insulator's, and that for electrons is the insulator's conduction edge less the channel's. By our own rule, the glass's valence edge passes over one filled level for every 20 anions, which in oxides usually puts it 0.2 to 0.7 eV under the highest, and with nitrogen can put it further. Its conduction edge passes over up to as many empty levels that are spread over fewer than ten atoms.", "run_times": ["r²SCAN and HSE06 on the channel's crystal in our DFT code (8 atoms): 52 s on 16 vCPUs (AMD EPYC).", "melt, quench and vibrations of the glass with PET-MAD, 6 runs (102 atoms): 2,470 to 2,648 s each on 4 vCPUs (AMD EPYC).", "r²SCAN relaxation of the glass in our DFT code, 6 runs (102 atoms): 309 to 752 s each on 16 vCPUs (AMD EPYC, Intel Xeon).", "levels of the glass in our DFT code, once with HSE06 and twice with dielectric-dependent PBE0, 6 runs (102 atoms): 361 to 757 s each on 16 vCPUs (AMD EPYC, Intel Xeon).", "melt and quench of the insulator on the channel with PET-MAD, 10 runs (253 atoms): 1,070 to 1,550 s each on 16 vCPUs (AMD EPYC).", "r²SCAN relaxation of the stack in our DFT code, 10 runs (253 atoms): 475 to 1,030 s each on 16 vCPUs (AMD EPYC, Intel Xeon)."]}